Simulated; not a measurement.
{"formula": "LaMoRuP2", "space_group": "I-4m2", "property": "Mössbauer parameters", "of": {"nucleus": "99Ru"}, "method": {"name": "r²SCAN", "program": "dft", "known_error": "In our tests its isomer shifts missed 11 measured ones by 0.06 mm/s on average, of a range of 1.9."}, "notes": ["The parameters are for atoms at rest. Velocities are for the γ ray of 89.4 keV. The coupling is eQVzz, for the excited level's tabulated quadrupole moment Q of +231 mb (Stone, IAEA, INDC(NDS)-0833, 2021).", "The isomer shift is against Ru metal, from the density at the nucleus by a straight line that is fitted to the measured shifts of 11 sites. Four of those are complex ions, which we calculated in salts of our own choice. We haven't compared this nucleus's calculated couplings with measured ones."], "structure": {"cell": {"a": 4.178, "c": 10.416}, "sites": [["La", "2a", 0, 0, 0], ["Mo", "2c", 0, 0.5, 0.25], ["Ru", "2d", 0, 0.5, 0.75], ["P", "4e", 0, 0, 0.3551]], "relaxed_in": "r²SCAN", "starting_structure": "a calculated one from the Alexandria database"}, "values": {"sites": {"Ru": {"isomer_shift_mm_per_s": -0.45, "quadrupole_coupling_mm_per_s": 0.68, "Vzz_1e21_V_per_m2": 8.77, "asymmetry": 0, "Vzz_axis": "along c"}}}, "ground_state": {"method": "r²SCAN", "program": "dft", "energy_above_hull_meV_per_atom": 123, "magnetic_order": "none"}, "notes_on_the_results": {"notes": ["By Löwdin's projections, Ru's d orbitals hold 7.52 electrons, and dxy + dx²−y² − (dxz + dyz)/2 − dz² is −0.18, with z along the axis of Vzz. These counts move charge from anions to cations, so they compare only between sites with like neighbours, and to about 0.03 electron. A positive imbalance makes Vzz more positive, but uneven p orbitals, which aren't counted, often outweigh it."]}, "run_times": {"this_property": ["r²SCAN single point with electric field gradients, 2 runs (5 atoms): 33 s (2,025 k-points) and 66 s (4,608 k-points) on 4 vCPUs (Intel Xeon).", "r²SCAN single point (5 atoms, 972 k-points): 27 s on 4 vCPUs (Intel Xeon).", "Together these used 8.4 vCPU-minutes."]}}